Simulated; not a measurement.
{"formula": "LaZrSe3", "space_group": "C2/m", "property": "electric field gradients and quadrupole couplings", "method": {"name": "r²SCAN+rVV10", "program": "dft", "known_error": "In our tests on 74 crystals, none a known magnet or with a U, 83 quadrupole couplings lay typically 10% from the measured ones, but small ones can be far off, and in four salts with nearly degenerate d orbitals Fe's Mössbauer splittings were mostly 1.6 to 3 times too large."}, "notes": ["The gradients are for atoms at rest. Vzz is the tensor's principal value of largest size. A coupling is the size of eQVzz/h, for the isotope's tabulated quadrupole moment Q (Stone, IAEA, INDC(NDS)-0833, 2021). A site's number counts its element's sites in the structure's order.", "The gradients are those of the magnetic state, whose order, uneven filling of the orbitals or slight distortion can give a site a gradient or an asymmetry that the structure's symmetry forbids. Where it makes a site's atoms differ, the largest is given. An NQR line leaves out the hyperfine field of that order, which would split it.", "The remaining notes are on the crystal's structure and ground state.", "r²SCAN+rVV10 can give a metal moments that are too large, or that the real one lacks, and can choose the wrong order."], "caution": "Some of these results are doubtful; see the notes after them.", "structure": {"cell": {"a": 14.746, "b": 3.953, "c": 10.878, "beta": 125.57}, "sites": [["La", "4i", 0.0852, 0, 0.4128], ["Zr", "4i", 0.2536, 0, 0.8705], ["Se", "4i", 0.109, 0, 0.9485], ["Se", "4i", 0.3283, 0, 0.6938], ["Se", "4i", 0.3883, 0, 0.3337]], "relaxed_in": "r²SCAN+rVV10", "starting_structure": "a calculated one from the Alexandria database"}, "values": {"sites": {"La": {"Vzz_1e21_V_per_m2": 2.15, "asymmetry": 0.97, "Vzz_axis": "at 67° to its shortest bond (to Se)", "isotope": "139La", "quadrupole_coupling_size_MHz": 10.7, "highest_NQR_line_MHz": 2.07}, "Zr": {"Vzz_1e21_V_per_m2": -3.99, "asymmetry": 0.18, "isotope": "91Zr", "quadrupole_coupling_size_MHz": 17.0, "highest_NQR_line_MHz": 5.07}, "Se1": {"Vzz_1e21_V_per_m2": 2.31, "asymmetry": 0.38}, "Se2": {"Vzz_1e21_V_per_m2": -5.19, "asymmetry": 0.65}, "Se3": {"Vzz_1e21_V_per_m2": 6.88, "asymmetry": 0.72}}}, "ground_state": {"method": "r²SCAN+rVV10", "program": "dft", "energy_above_hull_meV_per_atom": 110, "magnetic_order": "antiferromagnetic", "kind_of_order_is_decided_in_this_method": false}, "notes_on_the_results": {"notes": ["At Zr, Se1, Se2 and Se3, a coarser mesh of k-points may change the gradient by up to a quarter, or by 0.04 × 10²¹ V/m² where it is small.", "Where the asymmetry is near 1, Vzz's sign and axis say little.", "The remaining notes are on the crystal's structure and ground state.", "The magnetic order is undecided, since the lowest states are too close to rank with confidence."]}, "run_times": {"this_property": ["r²SCAN+rVV10 single point with electric field gradients, 2 runs (20 atoms, spin-polarised): 1.7 min (225 k-points) and 2.7 min (432 k-points) on 16 vCPUs (Intel Xeon)."]}}